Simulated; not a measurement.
{"formula": "CaNi(CO3)2", "space_group": "R-3", "property": "quasiparticle band gap", "method": {"name": "G₀W₀ from r²SCAN, without phonons or spin–orbit coupling, but for the values that name the coupling", "program": "VASP 6.6.1", "known_error": "In our tests on 16 magnetic insulators of 3d metals, G₀W₀ from r²SCAN missed the measured gap, mostly an optical one, by 0.35 eV on average and by 1.1 at worst, and was usually too narrow."}, "notes": ["The d orbitals of Ni are filled as in the ground state, but neither r²SCAN nor G₀W₀ has a U.", "The least direct gap is taken within one spin.", "Excitations within a partly filled d shell can absorb light far below this gap.", "VASP gives the quasiparticle levels, in the ground state's magnetic order, and our own scripts extrapolate them in k-points and basis and interpolate them between k-points.", "Coordinates of k are in the reciprocal axes of the conventional cell.", "The remaining notes are on the crystal's structure and ground state.", "r²SCAN+U can choose the wrong magnetic order, or give one to a crystal that really has none."], "caution": "The crystal's structure or ground state is in some doubt; see the notes after the results.", "values": {"band_gap_eV": 5.85, "gap_type": "indirect, but nearly direct", "valence_top_at": "zone-boundary point k = (0.5, 0, 0.5)", "conduction_bottom_at": "zone-boundary point k = (0, 0.5, 1)", "least_direct_gap_eV": 5.91, "least_direct_gap_at": "zone-boundary point k = (0, 0.5, 1)", "numerical_error_eV": 0.08, "band_gap_with_spin_orbit_eV": 5.84, "band_gap_in_r²SCAN_eV": 3.08, "distance_between_the_two_spins'_valence_tops_eV": 0.27, "distance_between_the_two_spins'_conduction_bottoms_eV": 1.17, "quasiparticle_weight_at_valence_top": 0.71, "quasiparticle_weight_at_conduction_bottom": 0.71}, "structure": {"cell": {"a": 4.787, "c": 15.904}, "sites": [["Ca", "3a", 0, 0, 0], ["Ni", "3b", 0, 0, 0.5], ["C", "6c", 0, 0, 0.2412], ["O", "18f", 0.0294, 0.282, 0.2428]], "relaxed_in": "r²SCAN+U (U = 2.4 eV on Ni)", "starting_structure": "a calculated one from the Alexandria database"}, "ground_state": {"method": "r²SCAN+U", "program": "our DFT code", "energy_above_hull_meV_per_atom": 3, "band_gap_eV": 3.92, "magnetic_order": "ferromagnetic", "kind_of_order_is_decided_in_this_method": false}, "notes_on_the_results": {"notes": ["Both edges belong to the minority spin.", "The valence top of the minority spin lies 0.27 eV above the other spin's, and the conduction bottom of the minority spin lies 1.17 eV below the other spin's. The two bottoms lie 1.29 eV apart in r²SCAN+U and 1.85 eV apart in r²SCAN. In r²SCAN+U the valence top belongs to the other spin.", "By their charge within the atoms' spheres, the states at the top are 74% Ni d and 18% O p, and those at the bottom 73% Ni d and 11% O p. Those at the other spin's bottom are 33% C p and 15% O p. In these runs r²SCAN's own gap is 3.08 eV, and these two states lie 3.16 eV apart in it. The electrons' permittivity ε∞, in the RPA on r²SCAN's orbitals, is 2.9 on the finest mesh. The quasiparticles' weights Z are 0.71 at the top and 0.71 at the bottom.", "Convergence: meshes of 8 and 16 k-points, with the screening and the empty bands cut off at 100 eV, put the two edge states 6.24 eV apart. Extrapolating the mesh changes that by +0.02 eV, and extrapolating the basis by −0.42 eV. These steps are numerical, and only their sum is G₀W₀'s gap. The basis's effect was found on a coarse mesh, with cutoffs of up to 400 eV, and carried to these states by a fit on their orbitals. The gap's numerical error is about ±0.08 eV, mostly from the basis. The error of the conduction bottoms' distance is about ±0.07 eV.", "With spin–orbit coupling and the spins along c, the gap is 5.84 eV and the two spins' conduction bottoms lie 1.17 eV apart. The shifts are those of like states in self-consistent r²SCAN+U, at the edges' k-points and others near them in energy. That run has a U of 4 eV, starts from the collinear filling of the d orbitals, and tries no other.", "The remaining notes are on the crystal's structure and ground state.", "The magnetic order is undecided, since the lowest states are too close to rank with confidence.", "The gap depends on the order: in r²SCAN+U and on the same k-points, another state, with opposed spins and no net moment, has a gap that is 0.10 eV wider."]}, "run_times": {"this_property": ["Our DFT code, r²SCAN+U single point with band energies (10 atoms, 8×8×8 k-mesh, bands at 2 k-points, spin-polarised): 19 s on 4 vCPUs (Intel Xeon 6975P-C)."]}}